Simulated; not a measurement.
{"formula": "SrAu2Sb2", "space_group": "P4/nmm", "property": "optical response and colour of a metal", "method": {"name": "r²SCAN+rVV10", "program": "dft", "known_error": "In our tests on 21 metals, its reflectance near 633 nm missed the measured one by 4 percentage points in the median, but by 19 to 28 in copper, TiN and AuAl₂, and in an earlier test by 38 in VN."}, "notes": ["The spectrum is that of independent particles, without local fields or spin–orbit coupling. The free electrons' damping isn't calculated, but taken as 0.1 eV. The transitions between bands are smeared by 0.1 eV, and their lifetimes, which would smooth peaks and dips, are left out.", "A reflectance is a flat surface's at normal incidence, and the colour is that of its mirror reflection in daylight. They and ε are means over polarisations. The film is free-standing and has that mean ε, and the sunlight is AM1.5G. The sphere is far smaller than the wavelength, and a value for a range is a mean over photon energy. The dip is the lowest clear local minimum from 390 to 750 nm, and its place is only rough.", "r²SCAN+rVV10 puts the filled d bands of Au too high, so any transitions from them begin too low, in a true metal by some tenths of an eV.", "The lowest plasmon is taken as the first energy at which ε₁ rises through zero with an ε₂ under 2, or under 5 if that zero is sharp. The strongest peak of energy loss can lie far higher. Over 8 eV ε₁ often grazes zero, so the plasmon can be many eV wide, and another zero could have counted. Its energy hasn't been tested against measurement."], "caution": "The crystal's structure or ground state is in some doubt; see the notes after the results.", "values": {"unscreened_plasma_energy_of_free_electrons_eV": 4.47, "least_unscreened_plasma_energy_over_polarisations_eV": 2.95, "polarisation_of_plasmon_and_onset": "across c", "lowest_plasmon_eV": 11.81, "interband_onset_eV": null, "reflectance_percent": {"450 nm": 47, "550 nm": 51, "633 nm": 47, "650 nm": 46}, "permittivity_at_633_nm": {"ε1": 5.5, "ε2": 16}, "dip_in_reflectance": {"wavelength_nm": 410, "reflectance_percent": 46}, "interband_ε2": {"0.5 eV": 31, "0.75 eV": 26, "1 eV": 14, "1.25 eV": 12, "1.5 eV": 13, "2 eV": 17, "3 eV": 13, "5 eV": 6.0}, "colour_CIELAB": {"L*": 76, "a*": -3, "b*": 3, "C*": 4}, "sunlight_absorbed_by_an_opaque_piece_percent": 47, "daylight_through_a_10_nm_film_percent": 26, "width_of_hyperbolic_range_eV": 0.0, "absorption_of_a_small_sphere_in_water_um2_per_um3": {"400 to 700 nm": 16, "700 to 1350 nm": 7.1}, "mean_interband_ε2_from_800_to_2500_nm": 18}, "structure": {"origin_choice": 2, "cell": {"a": 4.757, "c": 11.259}, "sites": [["Sr", "2c", 0.25, 0.25, 0.2343], ["Au", "2a", 0.75, 0.25, 0], ["Au", "2c", 0.25, 0.25, 0.6365], ["Sb", "2b", 0.75, 0.25, 0.5], ["Sb", "2c", 0.25, 0.25, 0.8706]], "relaxed_in": "r²SCAN+rVV10", "starting_structure": "a guess, made by putting other elements into another crystal's structure, and relaxing or resizing it with learned potentials"}, "ground_state": {"method": "r²SCAN+rVV10", "program": "dft", "energy_above_hull_meV_per_atom": 59, "magnetic_order": "none"}, "notes_on_the_results": {"notes": ["The free electrons' plasma energy is 4.47 eV (5.1 across c and 3.0 along c). The plasmon is given for light polarised across c, where the crystal conducts best. That polarisation's ε₁ first rises through zero at 1.80 eV, but with an ε₂ of 14 that is too damped to count as a plasmon. The lowest zero that is sharp, or has little loss, is the plasmon at 11.81 eV.", "Up to 8 eV, the mean ε₂ of the transitions between bands has a local peak of 18 at 2.2 eV. For light polarised across c, the ε₂ of the transitions between bands is already over 1 at 0.3 eV, the lowest energy that is looked at, so no onset is given. A clear window, in which it stays under 1 just above the plasmon, is looked for only where the plasmon lies under 5 eV.", "The absorption of a small sphere of it in water has no strong, clear peak between 0.5 and 5 eV, but rises to 85 μm² per μm³ by 5 eV. The sphere's plasmon needs ε₁ near −3.5 and a small ε₂.", "From 0.95 eV to 1.79 eV, ε₁ is negative for one polarisation and positive for another, and that is the widest of several such stretches. But to count as hyperbolic it has to be larger in size than ε₂ in both, and no such range is 0.05 eV wide. Within that stretch it comes nearest at 1.08 eV, where ε is −14 + 20i across c and 5.5 + 7.0i along c.", "The remaining notes are on the crystal's structure and ground state.", "Another structure of this formula, one built by analogy in space group P2_1/m, lies 15 meV per atom below the crystal."]}, "run_times": {"this_property": ["r²SCAN+rVV10 single point with independent-particle optics (10 atoms, 256 k-points, 128-point k-mesh for the optics, 161 bands, k·p interpolation between the k-points): 89 s on 4 vCPUs (AMD EPYC)."]}}